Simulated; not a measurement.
{"formula": "MgRhZn4", "space_group": "Pmma", "property": "plasma frequency and Fermi velocity", "method": {"name": "r²SCAN", "program": "The DFT code and BoltzTraP2 26.3.1", "known_error": "In our tests on 28 metals, its plasma frequencies missed the measured ones by 13% in the median and were mostly too high, most of all in the magnets Fe and FeSn, at 1.7 and 2.6 times the measured."}, "notes": ["BoltzTraP2 interpolated the bands from 1302 irreducible k-points. The sums over the Fermi surface are at 300 K, without spin–orbit coupling. The plasma frequency is Drude's, unscreened. All electrons are taken to have one mean free path λ, which isn't calculated. Correlations that make electrons heavier are left out."], "values": {"plasma_frequency_eV": 5.47, "rms_fermi_velocity_1e5_m_per_s": 7.58, "resistivity_times_mean_free_path_1e-16_ohm_m2": 13.0, "lowest_plasma_frequency_eV": 4.84, "highest_plasma_frequency_eV": 6.18, "resistivity_times_mean_free_path_along_best_axis_1e-16_ohm_m2": 10.8, "resistivity_times_mean_free_path_along_worst_axis_1e-16_ohm_m2": 15.3}, "structure": {"cell": {"a": 8.582, "b": 2.922, "c": 7.261}, "sites": [["Mg", "2e", 0.25, 0, 0.4503], ["Rh", "2e", 0.25, 0, 0.8209], ["Zn", "2a", 0, 0, 0], ["Zn", "2f", 0.25, 0.5, 0.117], ["Zn", "4j", 0.0295, 0.5, 0.6801]], "relaxed_in": "r²SCAN", "starting_structure": "a calculated one from the Alexandria database"}, "ground_state": {"method": "r²SCAN", "program": "dft", "energy_above_hull_meV_per_atom": 117, "magnetic_order": "none"}, "notes_on_the_results": {"notes": ["The plasma frequency is 6.18 eV along a, 5.30 along c and 4.84 along b, with a root mean square of 5.47. On their own k-mesh, these sums have 0.30 states per eV and atom at the Fermi level.", "The resistivity times λ is 10.8 × 10⁻¹⁶ Ω m² along a, 13.9 along c and 15.3 along b, with a harmonic mean of 13.0."]}, "run_times": {"this_property": ["r²SCAN single point with band energies, 7 runs (12 atoms, 240 k-points): from 6 s (bands at 84 k-points) to 56 s (bands at 320 k-points) on 16 vCPUs, summing to 2.2 min.", "BoltzTraP2, band interpolation and Boltzmann transport, 4 runs (12 atoms, 6 bands): from 6 s (84 irreducible k-points) to 15 s (1,302 irreducible k-points) on 4 vCPUs (AMD EPYC), summing to 39 s.", "Together these used 37 vCPU-minutes."]}}